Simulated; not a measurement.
{"formula": "LiSr2(CN2)I3", "space_group": "Fd-3m", "property": "lattice thermal conductivity", "of": {"temperature_K": 300}, "method": {"name": "the phonons' Boltzmann equation with three-phonon, four-phonon and isotope scattering, and wave-like tunnelling between branches, on forces from r²SCAN", "program": "The DFT code, phono3py 4.13 and FourPhonon 1.3, with our own scripts for the force constants", "known_error": "In our test of r²SCAN near 300 K on 7 crystals with such strongly damped phonons, it was typically a factor of 1.4 from the measured value, and mostly too low."}, "notes": ["The conductivity is a mean over directions, for the perfect lattice as it is at 0 K, whether or not that survives to this temperature.", "The force constants were fitted to the forces in 26 randomly displaced supercells, with Born charges found by perturbation theory with r²SCAN.", "The strongest bonds set the cubic forces' share, which says little of a loosely held atom.", "The carriers' medians are weighted by the heat that each mode carries, and that of the free path needn't be the product of the other two. These medians follow whichever modes still carry the heat, so more scattering can raise them.", "Branches are counted from the lowest at each wavevector.", "The phonons' mesh has 125 wavevectors, and a listed mode's share of the heat is that of all its equivalent wavevectors together. The modes nearest Γ also stand for the longer waves that the mesh misses, so their shares, and those of the lowest frequencies, depend on the mesh.", "Tunnelling between branches is in the conductivity, and is left out of the shares of the heat and of the medians.", "Wavevectors q are in the reciprocal axes of the conventional cell.", "The values leave out spin–orbit coupling.", "The remaining notes are on the crystal's structure and ground state.", "The gap in r²SCAN is typically 20 to 30% too narrow, by our tests.", "With spin–orbit coupling a gap in r²SCAN is usually too narrow, so it needn't be nearer the real one than the gap without."], "caution": "Some of these results are doubtful; see the notes after them.", "structure": {"origin_choice": 2, "cell": {"a": 15.328}, "sites": [["Li", "16c", 0, 0, 0], ["Sr", "32e", 0.283, 0.283, 0.283], ["C", "16d", 0.5, 0.5, 0.5], ["N", "32e", 0.4536, 0.4536, 0.4536], ["I", "48f", 0.3235, 0.125, 0.125]], "relaxed_in": "r²SCAN", "starting_structure": "a measured one from the Crystallography Open Database"}, "values": {"conductivity_W_per_m_K": 0.71, "isotopically_pure_conductivity_W_per_m_K": 0.71, "conductivity_in_100_nm_grains_W_per_m_K": 0.64, "frequency_below_which_heat_is_carried_in_100_nm_grains_cm-1": {"50%": 32, "90%": 83}, "percent_of_heat_by_the_lowest_three_branches_in_100_nm_grains": 61, "lattice_thermal_diffusivity_mm2_per_s": 0.5, "isochoric_heat_capacity_MJ_per_m3_K": 1.41, "heat_carriers": {"median_free_path_nm": 9.6, "median_speed_km_per_s": 1.7, "median_lifetime_ps": 5.2, "percent_of_heat_capacity_that_carries_half_the_heat": 0.78}, "frequency_below_which_heat_is_carried_cm-1": {"50%": 31, "90%": 80}, "percent_of_heat_by_frequency_cm-1": {"0 to 20": 18, "20 to 30": 27, "30 to 40": 15, "40 to 50": 14, "50 to 60": 6, "60 to 70": 6, "70 to 80": 4, "80 to 90": 3, "90 to 100": 2, "over 100": 5}, "percent_of_heat_by_branch": {"1": 20, "2": 21, "3": 25, "4": 2, "5": 1, "6": 0, "7 to 108": 32}, "modes_that_carry_the_most_heat": [{"branch": 3, "at": "q = (1/5, 1/5, 1/5)", "equivalent_wavevectors": 8, "frequency_cm-1": 26, "speed_km_per_s": 3.2, "lifetime_ps": 8.4, "percent_of_heat": 10.1}, {"branch": 3, "at": "q = (2/5, 0, 0)", "equivalent_wavevectors": 6, "frequency_cm-1": 32, "speed_km_per_s": 3.4, "lifetime_ps": 9.2, "percent_of_heat": 8.3}, {"branch": 2, "at": "q = (1/5, 1/5, 1/5)", "equivalent_wavevectors": 8, "frequency_cm-1": 15, "speed_km_per_s": 2.0, "lifetime_ps": 15, "percent_of_heat": 6.8}, {"branch": 1, "at": "q = (1/5, 1/5, 1/5)", "equivalent_wavevectors": 8, "frequency_cm-1": 15, "speed_km_per_s": 2.0, "lifetime_ps": 15, "percent_of_heat": 6.8}, {"branch": 3, "at": "q = (2/5, 2/5, 0)", "equivalent_wavevectors": 12, "frequency_cm-1": 41, "speed_km_per_s": 2.7, "lifetime_ps": 5.3, "percent_of_heat": 5.2}, {"branch": 2, "at": "q = (3/5, 1/5, 1/5)", "equivalent_wavevectors": 24, "frequency_cm-1": 27, "speed_km_per_s": 1.8, "lifetime_ps": 5.2, "percent_of_heat": 4.0}, {"branch": 2, "at": "q = (2/5, 2/5, 0)", "equivalent_wavevectors": 12, "frequency_cm-1": 26, "speed_km_per_s": 1.9, "lifetime_ps": 7.3, "percent_of_heat": 3.6}, {"branch": 1, "at": "q = (3/5, 1/5, 1/5)", "equivalent_wavevectors": 24, "frequency_cm-1": 25, "speed_km_per_s": 1.6, "lifetime_ps": 4.9, "percent_of_heat": 3.1}], "heat_capacity_weighted_anharmonic_linewidth_percent_of_frequency": 7.2, "cubic_forces_at_classical_thermal_displacements_percent_of_harmonic": 17, "four_phonon_percent_of_heat_carrying_phonons_scattering": 13, "tunnelling_percent_of_conductivity": 35}, "ground_state": {"method": "r²SCAN", "program": "dft", "energy_above_hull_meV_per_atom": 0, "magnetic_order": "none"}, "notes_on_the_results": {"notes": ["The conductivity would be 56% higher without four-phonon scattering, and unchanged in the relaxation-time approximation. The rise without four-phonon scattering is more than those collisions' share suggests, partly since it rests on modes with little other scattering, which are sampled coarsely.", "Our own correction for the longest sound waves, which phono3py's mesh samples poorly, gives 12% of the conductivity.", "The grains' walls are taken to scatter every phonon. The conductivity in grains includes 0.24 W/(m K) of tunnelling, which was calculated again with the walls' scattering added to the modes' widths.", "Tunnelling isn't calculated again for the mean values without four-phonon scattering and with one isotope of each element, but is held at 0.24 W/(m K).", "By the fitted force constants, the lowest optical mode at Γ is 45 cm⁻¹, with 79% of its kinetic energy on I and 20% on Sr; and the lowest mode of the waves that double the cell, at X, is 32 cm⁻¹, moving the atoms mostly across the wavevector, with 71% of its kinetic energy on I and 24% on Sr. Under 40 cm⁻¹ the fit can be off by tens of cm⁻¹, and can hide a weak instability. A mode can be low because its atoms are heavy, so these shares needn't show which atom is held most loosely.", "At 300 K its phonons are strongly damped. Heat then also shifts their frequencies, which is left out, and can change the value by a third or more.", "A separate calculation of its harmonic spectrum, by frozen waves, found no imaginary mode at its own wavevectors.", "The remaining notes are on the crystal's structure and ground state.", "The ground state's band edges weren't searched for again with spin–orbit coupling, so its gap with that may be too wide."]}, "run_times": {"this_property": ["Drawing of randomly displaced supercells: 2 s on 4 vCPUs (AMD EPYC).", "r²SCAN single point, 30 runs: from 18 s (108 atoms, 2 k-points) to 83 s (144 atoms, 4 k-points) on 16 vCPUs, summing to 18 min.", "r²SCAN DFPT permittivity and Born charges with their ground state (36 atoms, 16 k-points, further k-points of its own for the field's response): 42 s on 16 vCPUs (AMD EPYC).", "phono3py and FourPhonon, phonon Boltzmann transport with three-phonon scattering and randomly sampled four-phonon processes, after a fit of force constants to given forces (36 atoms, 125 three-phonon q-points): 3.8 min on 16 vCPUs (AMD EPYC).", "Together these used 6.1 vCPU-hours."]}}